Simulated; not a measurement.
{"formula": "Ta2PtC", "space_group": "R-3m", "property": "electric field gradients and quadrupole couplings", "method": {"name": "r²SCAN", "program": "dft", "known_error": "These runs use's own PAW data, which differ from the ground state's."}, "notes": ["The gradients are for atoms at rest. Vzz is the tensor's principal value of largest size. A coupling is the size of eQVzz/h, for the isotope's tabulated quadrupole moment Q (Stone, IAEA, INDC(NDS)-0833, 2021).", "Spin–orbit coupling is left out, which can move the gradients at and beside Ta and Pt. In our tests it moved some heavy elements' by next to nothing, and Bi's in Bi₂Se₃ by over half.", "We haven't compared a gradient at Pt with measurement, so the known error doesn't cover it."], "caution": "Some of these results are doubtful; see the notes after them.", "structure": {"cell": {"a": 3.087, "c": 20.611}, "sites": [["Ta", "6c", 0, 0, 0.2264], ["Pt", "3a", 0, 0, 0], ["C", "3b", 0, 0, 0.5]], "relaxed_in": "r²SCAN", "starting_structure": "a calculated one from the Alexandria database"}, "values": {"sites": {"Ta": {"Vzz_1e21_V_per_m2": 1.68, "asymmetry": 0.0, "isotope": "181Ta", "quadrupole_coupling_size_MHz": 129, "highest_NQR_line_MHz": 27.6}, "Pt": {"Vzz_1e21_V_per_m2": -19.9, "asymmetry": 0.0, "Vzz_axis": "along c"}, "C": {"Vzz_1e21_V_per_m2": 0.18, "asymmetry": 0.0}}}, "ground_state": {"method": "r²SCAN", "program": "dft", "energy_above_hull_meV_per_atom": 102, "magnetic_order": "none"}, "notes_on_the_results": {"notes": ["By Löwdin's projections in the DFT code, Pt's d orbitals hold 8.89 electrons, and dxy + dx²−y² − (dxz + dyz)/2 − dz² is +0.23, with z along the axis of Vzz. These counts move charge from anions to cations, so they compare only between sites with like neighbours, and to about 0.03 electron. A positive imbalance makes Vzz more positive, but uneven p orbitals, which aren't counted, often outweigh it.", "The gradient at Pt is what is left of large parts that cancel.", "At Ta and C, a coarser mesh of k-points may change the gradient by up to a quarter, or by 0.04 × 10²¹ V/m² where it is small."]}, "run_times": {"this_property": ["r²SCAN single point with electric field gradients (4 atoms, 21,168 k-points): 76 s on 4 vCPUs (Intel Xeon).", "r²SCAN single point with electric field gradients on a coarser k-mesh as a check (4 atoms, 7,744 k-points): 89 s on 4 vCPUs (Intel Xeon).", "r²SCAN single point (4 atoms, 4,624 k-points): 36 s on 4 vCPUs (Intel Xeon).", "Together these used 13 vCPU-minutes."]}}